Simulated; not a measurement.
{"formula": "YBi2NpO8", "space_group": "Cmmm", "property": "magnetic ground state among collinear orders", "method": {"name": "r²SCAN", "program": "dft", "known_error": "On compounds of Ce, Yb and the actinides in our tests, it told rightly whether a magnet has a net moment or is an antiferromagnet in 29 of 41, and gave moments to 30 of 43 that have no magnetic order."}, "notes": ["The values leave out spin–orbit coupling.", "Where empty 5f levels set the gap, that in r²SCAN can be far narrower than a hybrid functional's, and we haven't tested it against measurement."], "structure": {"cell": {"a": 7.352, "b": 7.422, "c": 7}, "sites": [["Y", "2a", 0, 0, 0], ["Bi", "4l", 0, 0.5, 0.2376], ["Np", "2d", 0, 0, 0.5], ["O", "4i", 0, 0.3103, 0], ["O", "4j", 0, 0.2529, 0.5], ["O", "8o", 0.1807, 0, 0.2661]], "relaxed_in": "r²SCAN", "starting_structure": "a calculated one from the Alexandria database"}, "values": {"magnetic_order": "none", "kind_of_order_is_decided_in_this_method": true, "net_moment_μB_per_formula_unit": 0.0}, "ground_state": {"method": "r²SCAN", "program": "dft", "energy_above_hull_meV_per_atom": 94}, "notes_on_the_results": {"notes": ["No lower state came from starting with parallel or opposed spins."]}}